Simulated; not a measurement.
{"subject": "A step of wet etching: the Si–H bond of Si(SiH₃)₃–H, attacked in water by F⁻ with NH₄⁺, with 3 further water molecules", "context": "The cluster is a free molecule that stands for one site of silicon, with no lattice to hold it. The etchant is met in ammonium fluoride. Clusters and etchants are crossed systematically, so this needn't be a workable etch, and one step's rate isn't a film's etch rate.", "cluster_smiles": "[SiH3][Si:1]([SiH3])([SiH3])[H:2]", "etchant_smiles": "[F-:3].[NH4+]", "numbered_atoms": "1 is the centre, 2 leaves it, and 3 or an atom like it attacks. Protons on N, O, S and halogens are free to move, so the names are of the starting forms.", "total_charge": 0, "method": {"search": "A learned potential (OrbMol-v2), with a correction for the solvent that we fitted to DFT, searched at random for the complexes, intermediates and saddles, with protons passing directly or by way of the other molecules. It kept only paths on which the named etchant breaks the named bond, though a water may bind the centre too, and which leave the cluster's other bonds whole. So an attack by another of the molecules, on another bond or on a capping group may be faster. Most of that search ran on a quicker network that we taught to copy the potential, which then refined the lowest. All structures are closed shells, so no path by way of radicals, or of the solid's own electrons and holes, was searched.", "structures_and_vibrations": "B3LYP-D4 in PySCF, in a C-PCM continuum of water with SMD's radii (but at least 2 Å for metals), then converged the lowest candidates, followed each saddle downhill to both its ends by relaxations in short steps, and gave the vibrations, by differences of its forces. Its basis is def2-SVP on H to F, and def2-TZVP on heavier atoms without the main groups' f functions, with diffuse functions on N, chalcogens and halogens. Every structure, vibration and energy here is from DFT or beyond. ", "energies": "Final energies are single points by PySCF, in the def2-TZVPD basis with density fitting, in SMD's continuum of water at 25 °C, with SMD18's radii for Br and I and at least 2 Å for each metal. Elements past Kr have def2's scalar-relativistic core potentials, and there is no other relativity, no spin–orbit coupling and no counterpoise correction. The second continuum is C-PCM, with 1.2 times the van der Waals radii (1.32 Å for H, and at least 2.4 Å for metals) and no surface tensions. The values in a vacuum are on the same structures. There most ions with two or more negative charges don't bind their last electrons, which only the basis holds in. CCSD(T) is a composite estimate of its basis limit in a vacuum, with ωB97M-V's solvation energy added: Hartree–Fock in quadruple zeta, MP2's correlation extrapolated from triple and quadruple zeta (both by PySCF), and Psi4's DLPNO-CCSD(T) less its local MP2 in triple zeta, with its normal cut-offs, but for a tight one on pairs and looser ones on triples. The bases are jun-cc-pV(n+d)Z for H, B to F and Al to Cl, cc-pwCVnZ for the d block, and aug-cc-pwCVnZ less its highest diffuse shell for the heavier p block, with core potentials from Cu on. The d block's outer cores and the heavier p block's d shells are correlated, and other cores are frozen. On 14 small reactions of ours, the local approximation was 0.014 eV (0.6% of their mean size) from canonical CCSD(T) on average, and at most 0.04 eV (3%), and bound every complex a little too weakly.", "charges_and_bond_orders": "Charges, Wiberg's bond orders (both in intrinsic atomic orbitals) and frontier levels are ωB97M-V's in SMD. Atoms are numbered by their lines in that point's own structure, and angles are in degrees.", "free_energies": "A free energy adds to each method's energy the zero-point and thermal terms of a rigid rotor and harmonic oscillator, with Grimme's free-rotor entropy for soft modes, at 1 mol/L. Each state is the lowest arrangement that was found for it, with no symmetry number or entropy of conformers, so values are for one bond. Changes of conformer and of hydrogen bonds, the moves of protons away from an intermediate's centre or within the reactants' and products' complexes, and a metal's uptake of water are all taken to be fast.", "barriers_and_rates": "The barrier is the largest rise in free energy along the path, from the separate reactants, their complex, or any intermediate that is reached before that rise's top. B3LYP-D4, with estimated thermal terms, judges which minima off the path are so reached. But where such a minimum seemed deep enough to raise the barrier, and its way in lay within about 30 kJ/mol of that top, ωB97M-V at 25 °C settles it for all methods. Every method's barrier is along the path that is lowest by ωB97M-V, which needn't be its own lowest. Rates are Eyring's, with no tunnelling or recrossing. The continuum is that of pure water at 25 °C at every temperature, which is a rough stand-in for a hot or concentrated bath, and its own entropy is counted in the energy. Bringing molecules together costs a gas's entropy here, so a barrier from the separate reactants probably grows too fast with temperature, by roughly 15 kJ/mol in 100 K, and these rates give no reliable activation energy."}, "known_errors": "These calculations missed their check against measurements, in every method. On 31 measured rates of molecules in water, ωB97M-V's barriers are 13 kJ/mol (17%) off on average, which is over a hundredfold in rate. It orders 49 of 53 clearly different pairs of molecules' rates rightly, but its differences are about as far off as the measured ones are large. Against 19 etch rates of Si, Ge and their compounds, each taken as one site's barrier, it's 27 kJ/mol (30%) off, and orders only 16 of 21 clear pairs rightly, so it doesn't predict selectivities. Its 22 activation energies are 30 kJ/mol (51%) too low on average. No molecule tested an oxidation, fluoride's attack on Si, or any bond of Si or Ge but Si–O, and nothing tested HfO₂, ZrO₂, a low-k film or any III–V compound but AlN. For Si–Si and Si–H bonds, ωB97M-V's barriers are 4 kJ/mol (5%) off on average against five etch rates of silicon, in baths with no oxidant. In our own tests, three new searches in place of the one, with an earlier and less thorough way of following them up, moved 102 barriers by 4 kJ/mol (6%) on average, 13 of them by over 10, and by at most 26. Converging and vibrating the structures again in a triple-zeta basis on every atom moved 21 smaller cases' barriers by 1.2 kJ/mol (1.4%) on average, and by at most 4. The forces leave out the grid's response. Adding it, on a finer grid, moved 34 structures' free energies by 0.3 kJ/mol on average (0.4% of a typical barrier), and by at most 3.", "separate_reactants": {"about": "The zero of every level is the cluster alone at 1 mol/L, and the etchant together with its waters at 1 mol/L, each in the continuum. That leaves out the coming together of F⁻ and NH₄⁺ from a dilute bath, whose free energy is −6 kJ/mol by ωB97M-V at 1 mol/L, from three waters round each. The etchant's waters are arranged as in a further search, for forms with fewer hydrogen bonds, whose softer vibrations lower the free energy. ", "cluster": {"centre": "Si2", "centre's_charge": -0.0, "centre's_neighbours": [{"atoms": "Si2–H8", "group": "H, which leaves", "length_ang": 1.491, "bond_order": 0.96, "charge": -0.09}, {"atoms": "Si2–Si1", "group": "SiH₃", "length_ang": 2.346, "bond_order": 1.0, "charge": 0.41, "angle_from_the_leaving_atom": 109}, {"atoms": "Si2–Si3", "group": "SiH₃", "length_ang": 2.346, "bond_order": 1.0, "charge": 0.41, "angle_from_the_leaving_atom": 109}, {"atoms": "Si2–Si4", "group": "SiH₃", "length_ang": 2.346, "bond_order": 1.0, "charge": 0.41, "angle_from_the_leaving_atom": 109}], "highest_filled_eV": -9.767, "lowest_empty_eV": 1.078}, "etchant_with_its_waters": {"molecules": "F⁻ + NH₄⁺ + 3 H₂O", "highest_filled_eV": -11.274, "imaginary_modes_counted_as_real_per_cm": ["50i", "33i", "23i", "15i"]}}, "mechanism": "associative: the centre takes a new group, and the bond breaks afterwards", "lowest_path_found": [{"point": "the reactants' complex", "molecules": "Si₄H₁₀ + F⁻ + NH₄⁺ + 3 H₂O", "free_energy_at_25_C_kJ_per_mol": {"ωB97M-V": 35.9, "PBE0-D3(BJ)": 39.6, "r²SCAN-D4": 37.5, "LC-ωPBE-D3(BJ)": 40.2, "ωB97M-V in C-PCM": 36.8}, "energy_without_thermal_terms_by_ωB97M-V_kJ_per_mol": -35.2, "centre": "Si2", "centre's_charge": 0.02, "centre's_neighbours": [{"atoms": "Si2–H5", "group": "H, which leaves", "length_ang": 1.497, "bond_order": 0.94, "charge": -0.12}, {"atoms": "Si2–Si1", "group": "SiH₃", "length_ang": 2.345, "bond_order": 1.0, "charge": 0.42, "angle_from_the_leaving_atom": 108}, {"atoms": "Si2–Si3", "group": "SiH₃", "length_ang": 2.348, "bond_order": 1.0, "charge": 0.42, "angle_from_the_leaving_atom": 108}, {"atoms": "Si2–Si4", "group": "SiH₃", "length_ang": 2.345, "bond_order": 1.0, "charge": 0.42, "angle_from_the_leaving_atom": 108}]}, {"point": "saddle 1", "what": "Between the two ends of its descents, Si2–F6 forms.", "unstable_mode_per_cm": "105i", "that_mode_mostly_changes": ["Si2–F6"], "free_energy_at_25_C_kJ_per_mol": {"ωB97M-V": 82.7, "PBE0-D3(BJ)": 83.8, "r²SCAN-D4": 84.5, "LC-ωPBE-D3(BJ)": 89.9, "ωB97M-V in C-PCM": 76.5}, "energy_without_thermal_terms_by_ωB97M-V_kJ_per_mol": 11.1, "centre": "Si2", "centre's_charge": 0.2, "centre's_neighbours": [{"atoms": "Si2–H5", "group": "H, which leaves", "length_ang": 1.485, "bond_order": 0.93, "charge": -0.12}, {"atoms": "Si2–Si1", "group": "SiH₃", "length_ang": 2.41, "bond_order": 0.9, "charge": 0.26, "angle_from_the_leaving_atom": 98}, {"atoms": "Si2–Si3", "group": "SiH₃", "length_ang": 2.339, "bond_order": 0.99, "charge": 0.38, "angle_from_the_leaving_atom": 119}, {"atoms": "Si2–Si4", "group": "SiH₃", "length_ang": 2.342, "bond_order": 0.98, "charge": 0.39, "angle_from_the_leaving_atom": 119}, {"atoms": "Si2–F6", "group": "F", "length_ang": 2.233, "bond_order": 0.14, "charge": -0.73, "hydrogen_bonds_accepted": 1, "angle_from_the_leaving_atom": 80}]}, {"point": "intermediate 1", "what": "an adduct", "molecules": "Si₄H₁₀F⁻ + NH₄⁺ + 3 H₂O", "free_energy_at_25_C_kJ_per_mol": {"ωB97M-V": 73.3, "PBE0-D3(BJ)": 74.7, "r²SCAN-D4": 76.1, "LC-ωPBE-D3(BJ)": 84.0, "ωB97M-V in C-PCM": 67.2}, "energy_without_thermal_terms_by_ωB97M-V_kJ_per_mol": 0.9, "centre": "Si2", "centre's_charge": 0.34, "centre's_neighbours": [{"atoms": "Si2–H5", "group": "H, which leaves", "length_ang": 1.492, "bond_order": 0.91, "charge": -0.14}, {"atoms": "Si2–Si1", "group": "SiH₃", "length_ang": 2.477, "bond_order": 0.81, "charge": 0.18, "angle_from_the_leaving_atom": 90}, {"atoms": "Si2–Si3", "group": "SiH₃", "length_ang": 2.343, "bond_order": 0.97, "charge": 0.34, "angle_from_the_leaving_atom": 121}, {"atoms": "Si2–Si4", "group": "SiH₃", "length_ang": 2.344, "bond_order": 0.97, "charge": 0.34, "angle_from_the_leaving_atom": 121}, {"atoms": "Si2–F6", "group": "F", "length_ang": 1.919, "bond_order": 0.25, "charge": -0.68, "hydrogen_bonds_accepted": 1, "angle_from_the_leaving_atom": 86}]}, {"point": "saddle 2", "what": "Between the two ends of its descents, Si2–H5 breaks and H22 moves from N7 to H5.", "unstable_mode_per_cm": "355i", "that_mode_mostly_changes": ["N7–H22", "H5–H22", "Si2–H5"], "free_energy_at_25_C_kJ_per_mol": {"ωB97M-V": 112.4, "PBE0-D3(BJ)": 106.8, "r²SCAN-D4": 99.6, "LC-ωPBE-D3(BJ)": 119.2, "ωB97M-V in C-PCM": 110.0}, "energy_without_thermal_terms_by_ωB97M-V_kJ_per_mol": 59.5, "centre": "Si2", "centre's_charge": 0.42, "centre's_neighbours": [{"atoms": "Si2–H5", "group": "H₂, which leaves", "length_ang": 1.971, "bond_order": 0.22, "charge": -0.23}, {"atoms": "Si2–Si1", "group": "SiH₃", "length_ang": 2.344, "bond_order": 0.97, "charge": 0.39, "angle_from_the_leaving_atom": 75}, {"atoms": "Si2–Si3", "group": "SiH₃", "length_ang": 2.342, "bond_order": 0.97, "charge": 0.4, "angle_from_the_leaving_atom": 80}, {"atoms": "Si2–Si4", "group": "SiH₃", "length_ang": 2.343, "bond_order": 0.97, "charge": 0.4, "angle_from_the_leaving_atom": 79}, {"atoms": "Si2–F6", "group": "F", "length_ang": 1.731, "bond_order": 0.45, "charge": -0.6, "hydrogen_bonds_accepted": 2, "angle_from_the_leaving_atom": 178}], "other_changing_bonds": [{"atoms": "H5–H22", "length_ang": 0.947, "bond_order": 0.53}, {"atoms": "N7–H22", "length_ang": 1.443, "bond_order": 0.33}]}, {"point": "the products' complex", "molecules": "Si₄H₁₀OF⁻ + NH₄⁺ + H₂ + 2 H₂O", "free_energy_at_25_C_kJ_per_mol": {"ωB97M-V": 18.2, "PBE0-D3(BJ)": 32.3, "r²SCAN-D4": 22.4, "LC-ωPBE-D3(BJ)": 28.7, "ωB97M-V in C-PCM": 5.1}, "energy_without_thermal_terms_by_ωB97M-V_kJ_per_mol": -34.9, "centre": "Si2", "centre's_charge": 0.61, "centre's_neighbours": [{"atoms": "Si2–H5", "group": "H₂, which leaves", "length_ang": 3.868, "bond_order": 0, "charge": 0.0}, {"atoms": "Si2–Si1", "group": "SiH₃", "length_ang": 2.351, "bond_order": 0.95, "charge": 0.34}, {"atoms": "Si2–Si3", "group": "SiH₃", "length_ang": 2.352, "bond_order": 0.95, "charge": 0.35}, {"atoms": "Si2–Si4", "group": "SiH₃", "length_ang": 2.353, "bond_order": 0.95, "charge": 0.35}, {"atoms": "Si2–F6", "group": "F", "length_ang": 1.811, "bond_order": 0.38, "charge": -0.69, "hydrogen_bonds_accepted": 0}, {"atoms": "Si2–O8", "group": "OH", "length_ang": 1.904, "bond_order": 0.43, "charge": -0.87, "hydrogen_bonds_accepted": 2}]}], "barrier": {"at_25_C_kJ_per_mol": {"ωB97M-V": 112.4, "PBE0-D3(BJ)": 106.8, "r²SCAN-D4": 99.6, "LC-ωPBE-D3(BJ)": 119.2, "ωB97M-V in C-PCM": 110.0}, "range_over_the_methods_kJ_per_mol": 19.6, "that_range_as_percent_of_ωB97M-V's_barrier": 17, "by_ωB97M-V_it_runs": "from the separate reactants to saddle 2", "its_parts_by_ωB97M-V_kJ_per_mol": {"energy_in_a_vacuum": -19.8, "the_continuum": 79.3, "zero_point_energy": -3.0, "thermal_enthalpy": -0.6, "minus_T_times_entropy": 56.5}, "the_same_rise_by_the_structures'_B3LYP-D4_kJ_per_mol": 122.8}, "rates": [{"celsius": 25, "barrier_by_ωB97M-V_kJ_per_mol": 112.4, "log10_of_the_rate_per_second_with_1_mol_per_L_of_etchant_with_its_parts_together": {"ωB97M-V": -6.9, "PBE0-D3(BJ)": -5.9, "r²SCAN-D4": -4.7, "LC-ωPBE-D3(BJ)": -8.1, "ωB97M-V in C-PCM": -6.5}}, {"celsius": 80, "barrier_by_ωB97M-V_kJ_per_mol": 122.4, "log10_of_the_rate_per_second_with_1_mol_per_L_of_etchant_with_its_parts_together": {"ωB97M-V": -5.2, "PBE0-D3(BJ)": -4.4, "r²SCAN-D4": -3.3, "LC-ωPBE-D3(BJ)": -6.2, "ωB97M-V in C-PCM": -4.9}}], "net_reaction": {"about": "That bond's reaction with the neutral reagent, between separate molecules in the continuum with no explicit water, each at 1 mol/L but for water, which is pure. Against eight measured equilibria, ωB97M-V's net reactions are 28 kJ/mol (109%) too favourable for the four in which HF replaces a borate's OH, and 6 (47%) off on average for the rest. Against the NBS tables (Wagman et al., J. Phys. Chem. Ref. Data 11, Suppl. 2, 1982), ωB97M-V in SMD hydrates a lone HF 14 kJ/mol (43%) too weakly, and a water 4 kJ/mol (16%) too strongly, which by itself makes the side with HF too high.", "smiles": "F + [SiH3][SiH]([SiH3])[SiH3] >> F[Si]([SiH3])([SiH3])[SiH3] + [H][H]", "free_energy_at_25_C_kJ_per_mol": {"ωB97M-V": -65.8, "PBE0-D3(BJ)": -56.1, "r²SCAN-D4": -70.6, "LC-ωPBE-D3(BJ)": -60.0, "CCSD(T)": -62.2, "ωB97M-V in C-PCM": -70.2}, "energy_without_thermal_terms_by_ωB97M-V_kJ_per_mol": -60.6}, "starts_in_the_search": 10516, "series": ["Si–H, with H or SiH₃ on the centre, in which what changes is the number of SiH₃ groups on the centre", "Si–H, with OH or SiH₃ on the centre, in which what changes is the number of SiH₃ groups on the centre", "Si–H, with F or SiH₃ on the centre, in which what changes is the number of SiH₃ groups on the centre", "Si–H, with SiH₃ or GeH₃ on the centre, in which what changes is the number of GeH₃ groups on the centre", "M–H with three M′H₃ groups, in which what changes is the elements M and M′", "Si–H, with SiH₃ or OSiH₃ on the centre, in which what changes is the number of OSiH₃ groups on the centre", "Si(SiH₃)₃–H with each etchant"], "structures_ang": {"the separate cluster": ["Si -0.854 -2.035 -0.219", "Si -0.554 0.232 0.304", "Si -0.176 1.452 -1.663", "Si 1.281 0.477 1.745", "H 0.366 -2.557 -0.890", "H -1.093 -2.835 1.012", "H -2.010 -2.222 -1.136", "H -1.780 0.748 0.977", "H 1.048 0.942 -2.337", "H 0.017 2.896 -1.365", "H -1.322 1.314 -2.602", "H 1.491 1.907 2.096", "H 1.077 -0.292 3.001", "H 2.510 -0.028 1.078"], "the reactants' complex": ["Si 1.022 -0.917 2.755", "Si 0.010 1.139 2.257", "Si 1.147 2.214 0.507", "Si -2.259 0.857 1.738", "H 0.108 2.015 3.467", "F -0.243 -0.618 0.003", "N -1.196 0.409 -2.217", "O -1.571 -2.878 0.043", "O 1.325 0.167 -3.509", "O 1.919 -1.299 -1.278", "H 1.606 -0.894 4.128", "H 2.134 -1.222 1.819", "H 0.046 -2.036 2.719", "H 2.316 1.418 0.050", "H 1.661 3.543 0.943", "H 0.260 2.450 -0.662", "H -2.682 -0.561 1.868", "H -2.570 1.320 0.360", "H -3.114 1.654 2.664", "H -0.368 0.387 -2.852", "H -1.517 1.374 -2.096", "H -1.957 -0.150 -2.616", "H -0.892 0.006 -1.281", "H -1.053 -2.031 0.049", "H -0.957 -3.539 -0.308", "H 1.636 -0.391 -2.751", "H 1.380 -0.407 -4.287", "H 1.126 -1.048 -0.728", "H 2.682 -0.960 -0.787"], "saddle 1": ["Si -2.296 3.403 0.169", "Si -0.172 2.348 -0.258", "Si -0.193 0.964 1.627", "Si -0.767 1.415 -2.322", "H 0.666 3.575 -0.235", "F 1.833 1.456 -0.671", "N -0.581 -2.333 -0.500", "O 0.261 -3.163 2.057", "O 1.826 -1.024 -1.017", "O 2.725 -2.297 1.237", "H -2.410 4.034 1.522", "H -2.605 4.499 -0.803", "H -3.460 2.465 0.079", "H -0.408 1.778 2.858", "H 1.013 0.128 1.852", "H -1.360 0.042 1.519", "H -1.678 2.329 -3.070", "H -1.538 0.163 -2.075", "H 0.361 1.076 -3.229", "H -0.418 -2.677 0.477", "H -0.737 -3.128 -1.128", "H -1.403 -1.721 -0.527", "H 0.274 -1.801 -0.801", "H -0.041 -2.581 2.771", "H 1.186 -2.869 1.857", "H 1.847 -0.011 -0.902", "H 2.258 -1.210 -1.864", "H 3.332 -3.010 0.988", "H 2.484 -1.850 0.387"], "intermediate 1": ["Si -2.222 3.330 0.153", "Si -0.026 2.275 -0.296", "Si -0.219 0.978 1.646", "Si -0.849 1.390 -2.304", "H 0.633 3.612 -0.258", "F 1.721 1.564 -0.650", "N -0.548 -2.312 -0.541", "O 0.263 -3.193 2.001", "O 1.903 -1.008 -1.009", "O 2.746 -2.289 1.283", "H -2.330 3.992 1.498", "H -2.547 4.437 -0.811", "H -3.436 2.446 0.098", "H -0.402 1.845 2.846", "H 0.914 0.059 1.948", "H -1.444 0.132 1.543", "H -1.549 2.431 -3.110", "H -1.871 0.350 -1.982", "H 0.149 0.745 -3.205", "H -0.388 -2.674 0.431", "H -0.711 -3.095 -1.183", "H -1.365 -1.693 -0.557", "H 0.310 -1.786 -0.832", "H -0.061 -2.635 2.724", "H 1.192 -2.890 1.837", "H 1.870 -0.018 -0.902", "H 2.355 -1.171 -1.851", "H 3.378 -2.986 1.052", "H 2.533 -1.837 0.430"], "saddle 2": ["Si -0.049 1.871 0.482", "Si 0.053 -0.330 -0.321", "Si -1.602 -0.919 -1.870", "Si 2.209 -1.150 -0.730", "H 0.586 0.786 -1.856", "F -0.417 -1.251 1.067", "N 1.213 0.651 -4.159", "O -0.972 0.548 4.672", "O -2.586 -0.455 2.663", "O 1.189 -0.754 3.437", "H -1.004 2.669 -0.332", "H -0.489 1.939 1.902", "H 1.290 2.511 0.387", "H -2.571 -1.897 -1.304", "H -0.986 -1.529 -3.079", "H -2.359 0.288 -2.298", "H 2.296 -1.716 -2.102", "H 3.204 -0.050 -0.620", "H 2.591 -2.219 0.234", "H 1.260 -0.325 -4.462", "H 2.130 1.081 -4.305", "H 0.835 0.728 -2.769", "H 0.529 1.140 -4.743", "H -1.616 0.233 3.992", "H -0.921 1.506 4.538", "H -1.904 -0.841 2.080", "H -3.136 -1.205 2.938", "H 0.733 -1.050 2.631", "H 0.492 -0.261 3.925"], "the products' complex": ["Si 1.861 -1.724 1.296", "Si -0.221 -1.422 0.246", "Si -2.220 -1.308 1.480", "Si -0.268 -1.182 -2.095", "H -0.116 -2.636 3.917", "F -0.441 -3.198 -0.032", "N 1.912 1.856 -0.896", "O -0.014 0.461 0.444", "O 0.036 3.448 -2.306", "O -1.790 1.998 -0.881", "H 2.949 -1.184 0.425", "H 2.225 -3.134 1.613", "H 1.941 -0.950 2.570", "H -2.058 -0.459 2.698", "H -2.758 -2.623 1.930", "H -3.295 -0.660 0.671", "H 0.674 -2.144 -2.739", "H 0.088 0.172 -2.605", "H -1.622 -1.502 -2.634", "H 1.226 1.275 -0.331", "H 2.543 2.367 -0.271", "H 2.468 1.249 -1.507", "H 1.358 2.529 -1.474", "H -0.275 -3.288 3.558", "H 0.017 0.758 1.367", "H -0.702 3.017 -1.802", "H -0.002 4.385 -2.063", "H -1.173 1.434 -0.337", "H -2.343 2.466 -0.239"]}, "run_times": ["search by a learned potential (OrbMol-v2) plus a model of solvation (29 atoms): 945 s on 32 vCPUs (AMD EPYC).", "convergence of saddles, with the descents to their ends, by B3LYP-D4 in C-PCM water, in PySCF, 3 runs (29 atoms): 540 to 1,560 s each on 8 vCPUs (AMD EPYC, Intel Xeon).", "relaxation of the lowest candidates by B3LYP-D4 in C-PCM water, in PySCF, 3 runs (29 atoms): 344 to 580 s each on 8 vCPUs (AMD EPYC, Intel Xeon).", "vibrations by B3LYP-D4 in C-PCM water, in PySCF, 7 runs (14 to 29 atoms): 98 to 1,112 s each on 16 vCPUs (AMD EPYC).", "search by a learned potential (OrbMol-v2) plus a model of solvation, 3 runs (14 to 15 atoms): 19 to 397 s each on 16 vCPUs (AMD EPYC).", "relaxation of the lowest candidates by B3LYP-D4 in C-PCM water, in PySCF, 5 runs (2 to 15 atoms): 12 to 152 s each on 4 vCPUs (AMD EPYC).", "vibrations by B3LYP-D4 in C-PCM water, in PySCF, 3 runs (2 to 15 atoms): 4 to 250 s each on 4 vCPUs (AMD EPYC).", "search by a learned potential (OrbMol-v2) plus a model of solvation, 2 runs (2 atoms): 11 to 13 s each on 4 vCPUs (AMD EPYC).", "def2-TZVPD single points in PySCF, in four functionals in SMD water, and in ωB97M-V also in C-PCM and a vacuum, 10 runs (2 to 29 atoms): 5 to 1,074 s each on 4 vCPUs (AMD EPYC, Intel Xeon)."]}